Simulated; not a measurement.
{"formula": "Rb2P3", "space_group": "Fmmm", "property": "refractive index and optical absorption", "method": {"name": "r²SCAN+rVV10 by independent particles, moved to HSE06's gap, without excitons, local fields, phonons or spin–orbit coupling", "program": "dft", "known_error": "In our tests on 54 crystals with direct gaps over 1.2 eV, it missed the refractive index measured below the gap by 3% on average, while Abbe numbers were about a quarter too high, and absorption near the edge was often only half the measured."}, "notes": ["Local fields, which are strong in a molecule or a molecular ion, would lower the index most along its bonds, and can halve the birefringence.", "The onsets share the error of HSE06's gap. In our tests on 150 semiconductors to which it gave 1 to 4 eV, HSE06 missed the measured gap by 0.3 eV on average, and was up to about 1 eV too narrow in ionic ones.", "Coordinates of k are in the reciprocal axes of the conventional cell."], "caution": "The crystal's structure or ground state is in some doubt; see the notes after the results.", "values": {"refractive_index_at_long_wavelengths": 2.44, "electronic_permittivity": 5.95, "refractive_index_at_589_nm": 3.21, "refractive_index_at_589_nm_by_polarisation": {"along a": 3.4, "along b": 2.3, "along c": 3.87}, "birefringence_at_long_wavelengths": 0.655, "birefringence_at_589_nm": 1.575, "abbe_number": null, "onset_of_direct_absorption_at_1_per_μm_eV": 1.82, "onset_above_band_gap_eV": 0.47, "onset_of_direct_absorption_at_10_per_μm_eV": 2.03, "direct_absorption_at_589_nm_per_μm": 11, "efficiency_of_an_ideal_solar_cell_0.5_μm_thick_by_direct_absorption_percent": 19.2}, "structure": {"cell": {"a": 8.931, "b": 9.609, "c": 14.53}, "sites": [["Rb", "8f", 0.25, 0.25, 0.25], ["Rb", "8h", 0, 0.22, 0], ["P", "8i", 0, 0, 0.3508], ["P", "16n", 0.2083, 0, 0.4259]], "relaxed_in": "r²SCAN+rVV10", "starting_structure": "a measured one from the Crystallography Open Database"}, "ground_state": {"method": "r²SCAN+rVV10", "program": "dft", "energy_above_hull_meV_per_atom": 0, "magnetic_order": "none"}, "notes_on_the_results": {"notes": ["Every transition is moved up by 0.42 eV, which makes the least direct gap 1.35 eV, as in HSE06. That is also its band gap.", "The transition across r²SCAN+rVV10's least direct gap, at the zone-boundary point k = (0, 1, 0), is weak: its Kane energy 2|p|²/m is 0.04 eV, as a mean over polarisations (0.00 along a, 0.11 along b and 0.00 along c). The first transition at that point whose mean Kane energy is 1 eV or more lies 2.53 eV higher.", "Direct absorption that is under 1 per μm, but can still matter in a thick piece, begins at the least direct gap of 1.35 eV.", "Some polarisation reaches 1 per μm at 1.81 eV, and at 2.09 eV all of them do, a spread of 0.28 eV. By axis, it is first reached at 1.81 eV along a, 2.01 eV along b and 2.09 eV along c.", "Up to 8 eV, the mean ε₂, smoothed, has peaks of 8.7 at 2.4 eV, 6.0 at 4.7 eV and 9.5 at 5.9 eV.", "Light of 589 nm lies above the direct gap, so the index there is the real part of a complex one, which we haven't tested and which can change fast with the wavelength. The mean index doesn't rise from 656 nm to 486, where it is 3.21 and 2.48, so it has no Abbe number.", "Sunlight (AM1.5G) offers 34.7 mA/cm² above the band gap of 1.35 eV, of which a film 500 nm thick on a mirror, with no reflection at its front, absorbs 20.0. With only the radiative loss of a perfect absorber with that gap, a film's efficiency would be 19.2%.", "The remaining notes are on the crystal's structure and ground state.", "At its size, the gap in r²SCAN+rVV10 is typically 20 to 40% too narrow, by our tests, and can be under half the real one."]}, "run_times": {"this_property": ["HSE06 single point with band energies (10 atoms, 45 k-points, bands at 7 k-points): 27 s on 16 vCPUs (AMD EPYC).", "r²SCAN+rVV10 single point with independent-particle optics, 2 runs (10 atoms, 75 k-points): 19 s (1 k-point for the optics, 17 empty bands) and 93 s (55 empty bands) on 4 vCPUs (AMD EPYC).", "Together these used 15 vCPU-minutes."]}}